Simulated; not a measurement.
{"step": "SiCH3* + H* → CH4* + Si*", "face": "HfSi(210)", "about": "Part of a network of reactions for the thermal atomic layer deposition of HfSi on itself. The slab was cut from the crystal at rev-vdW-DF2's lattice (a = 6.878, b = 3.778, c = 5.234 Å), and is 6.0 Å thick, with its lowest 42% of atoms held and Si outermost. In rev-vdW-DF2 it had the lowest surface energy of 39 endings of 9 low-index faces that aren't polar, each in its smallest cell, at chemical potentials midway between those of the film's equilibria with its two neighbouring solids. In rev-vdW-DF2's tests of this slab with Cl, CO and an adatom, a finer k-mesh than the energies' moved an energy of adsorption by up to 0.004 eV (0.2%), a wider cell (where the site was the same) by 0.009 eV (0.5%), and more held layers by 0.07 eV (4.1%), where the percentages are of those energies' mean size.", "method": "Plane-wave PAW DFT in our DFT code. rev-vdW-DF2 made the structures and vibrations, from starts that learned potentials proposed, and r²SCAN+rVV10, optB88-vdW and RPBE are single points on those structures. optB88-vdW is close kin to rev-vdW-DF2, so their agreement shows little, and RPBE has no dispersion, so it binds large fragments too weakly. A star marks what is adsorbed. Each fragment is alone in its cell on a clean face, where a film that grows is crowded and rough. Energies are electronic, with no zero-point energy unless they say so. The slab is Hf24Si24, with its lowest 20 atoms held, in a cell of 1.07 nm² by 22.5 Å, with a dipole correction. Its k-mesh is 2×2 shifted for structures and 3×3 for energies, which are extrapolated from a Gaussian smearing of 0.2 eV. Each energy had a search for lower electronic states. rev-vdW-DF2's also tested for a magnet, and the other methods have spin only where it found one. Wavenumbers are with the slab held still, so by the reduced mass the stretch of a bond to one of its atoms is too low, by up to about half where that atom is much the lighter. Reactants and products are each at their lowest found, and apart, from runs that aren't among those timed here. Atoms count as bonded within 1.22 times the sum of their covalent radii plus 0.1 Å, and hollows of different stacking aren't told apart.", "search": "The learned potential PET-MAD began 54 scans and 120 guesses with the bonds half made, and refined the lowest, which it also tried at 72 other places. Another learned potential climbed from 32 copies of the lowest tops. DFT tried 2 of the lowest paths, and a lower one may exist. Moves between sites and conformers are taken to be faster than the step. One calculator jumped between all these structures, which is the likely cause of any warning on its trajectory's energy. This is a second and harder search, whose top is given in place of the first one's.", "known_errors": ["Against 15 barriers of small molecules on Ru, Rh, Ir and NiAl, derived from measurements (three are those of functionals that match molecular beams, one of them RPBE), the mean absolute error was 0.41 eV (46% of the mean size) in rev-vdW-DF2, 0.50 (55%) in r²SCAN+rVV10, 0.35 (39%) in optB88-vdW and 0.16 (18%) in RPBE. On average rev-vdW-DF2 put the 7 from the gas 0.56 eV (77%) too low, the 5 splittings on the surface 0.29 eV (31%) too low and the 3 recombinations 0.28 eV (22%) too high. In rev-vdW-DF2, 29 differences between them of over 0.2 eV (0.87 on average) were 58% off, and 86% had the right sign. So rev-vdW-DF2 missed our pass mark (0.2 eV and 25%, with differences under 50% off and 85% right in sign). RPBE met it. Trends between faces are barely tested. No measured case had a halogen, a precursor or a large ligand, or was on Mo or a silicide.", "A random 162 steps were searched again on PET-MAD alone, about three times as hard and from another seed. In rev-vdW-DF2 its top was over 0.1 eV lower (about 14% of a typical barrier) in 24, and that much higher in 11. Only 10 of the lower ones were converged saddles that lead to the products, and those were at most 0.5 eV lower.", "As a test of the program alone, VASP made r²SCAN+rVV10 single points on the same structures for 1099 steps of smaller fragments without spin. Its barriers differed from our DFT code's by a mean 0.004 eV (0.6% of their mean size), and by at most 0.03."], "outcome": "The top is a saddle that was converged on DFT's forces, with a negative curvature along its mode. DFT relaxations from its two sides gave the structures before and after it. Those could stop at 0.05 eV/Å, so either may be a shelf and no true minimum.", "top_above_the_reactants_eV": {"rev-vdW-DF2": 1.97, "r²SCAN+rVV10": 2.09, "optB88-vdW": 1.97, "RPBE": 1.83, "range": "0.26 eV, 13% of their mean size (0.12 eV without RPBE)"}, "reaction_energy_eV": {"rev-vdW-DF2": -0.37, "r²SCAN+rVV10": -0.4, "optB88-vdW": -0.41, "RPBE": -0.48, "range": "0.11 eV, 27% of their mean size (0.04 eV without RPBE)", "signs": "agree"}, "rates": {"about": "By transition-state theory, at kT/h over the highest in free energy of the top and the two sides, with no tunnelling, diffusion or count of equivalent paths. Where two fragments meet, a constant is per site, and is to be multiplied by both coverages. The adsorbate's atoms vibrate harmonically on a rigid slab, with imaginary modes and those under 50 cm⁻¹ raised to that, which understates the entropy of what is loosely bound.", "°C": [200, 300, 400], "forward": {"rev-vdW-DF2_zero_point_change_to_the_top_eV": -0.05, "rev-vdW-DF2_prefactor_over_the_top_at_300_°C_per_s": "6.6e+12", "log10_rate_constant_per_s": {"rev-vdW-DF2": [-7.7, -4.1, -1.5], "r²SCAN+rVV10": [-9.0, -5.2, -2.4], "optB88-vdW": [-7.7, -4.1, -1.5], "RPBE": [-6.3, -2.9, -0.5], "range": [2.7, 2.3, 1.9], "range_without_RPBE": [1.3, 1.1, 0.9]}}, "backward": {"rev-vdW-DF2_zero_point_change_to_the_top_eV": -0.15, "rev-vdW-DF2_prefactor_over_the_top_at_300_°C_per_s": "2.2e+12", "log10_rate_constant_per_s": {"rev-vdW-DF2": [-11.0, -6.9, -4.0], "r²SCAN+rVV10": [-12.6, -8.3, -5.2], "optB88-vdW": [-11.4, -7.2, -4.3], "RPBE": [-10.7, -6.7, -3.8], "range": [1.9, 1.6, 1.4], "range_without_RPBE": [1.6, 1.4, 1.2]}}}, "in_rev-vdW-DF2": {"apart": {"SiCH3*": "Si to 3 Hf and 1 Si", "H*": "H to 2 Hf", "CH4*": "no bond to the slab", "Si*": "Si to 3 Hf and 2 Si"}, "along_the_path": {"before": {"eV_against_the_top_on_the_structures_mesh": -1.77, "parting_C1–Si5_Å": 1.91, "forming_C1–H6_Å": 4.93, "bonded": "Si to 3 Hf and 1 Si; H to 1 Hf and 1 Si"}, "top": {"eV_against_the_top_on_the_structures_mesh": 0.0, "parting_C1–Si5_Å": 2.16, "forming_C1–H6_Å": 1.5, "bonded": "Si to 2 Hf and 1 Si; H to 1 Si"}, "after": {"eV_against_the_top_on_the_structures_mesh": -2.05, "parting_C1–Si5_Å": 4.36, "forming_C1–H6_Å": 1.11, "bonded": "C to 1 Hf; Si to 2 Hf and 2 Si"}}, "at_the_top": {"bonds_to_the_slab_Å": {"Si5–Si(s)": [2.46], "Si5–Hf(s)": [2.7, 2.71], "H6–Si(s)": [1.84]}, "own_bonds_Å": {"C1–H2": 1.1, "C1–H3": 1.1, "C1–H4": 1.1, "C1–Si5": 2.16, "Si5–H6": 1.76}, "bader_charge_e": -0.4, "bader_charges_e": {"C1": -0.4, "H2": 0.05, "H3": 0.04, "H4": 0.03, "Si5": 0.05, "H6": -0.17}, "work_function_eV": {"clean": 4.4, "with_it": 4.06}, "d_band_centre_of_the_bonded_atoms_when_clean_eV": 1.42, "largest_move_of_a_slab_atom_Å": 0.09, "wavenumbers_cm-1": "1167i 59 89 110 195 213 260 339 474 834 864 1143 1382 1404 1438 2926 2996 3041", "structure_Å": "C1 0.00 0.00 3.16; H2 -0.35 -0.79 3.84; H3 -0.46 0.95 3.47; H4 1.10 0.05 3.22; Si5 -0.81 -1.04 1.44; H6 -0.01 0.50 1.74; Hf(s) 0.42 -1.80 -0.85; Hf(s) -2.66 -0.33 -0.40; Si(s) -0.25 0.83 -0.05"}}, "run_times": ["a search for a fragment's poses with the learned potential PET-MAD (53 atoms): 226 s on 16 vCPUs (AMD EPYC).", "a search for a step's saddles with the learned potential PET-MAD (54 atoms): 1,617 s on 16 vCPUs (AMD EPYC).", "rev-vdW-DF2 search for a saddle and its ends in our DFT code, with the learned potential PET-MAD choosing the steps (54 atoms): 2,434 s on 16 vCPUs (Intel Xeon).", "rev-vdW-DF2 relaxation of a slab in our DFT code (48 atoms): 69 s on 16 vCPUs (Intel Xeon).", "rev-vdW-DF2 single point on a slab in our DFT code, with a search for lower electronic states, 3 runs (48 to 54 atoms): 25 to 479 s each on 16 vCPUs (Intel Xeon).", "r²SCAN+rVV10 single point on a slab in our DFT code, with a search for lower electronic states, 2 runs (48 to 54 atoms): 90 to 363 s each on 16 vCPUs (AMD EPYC, Intel Xeon).", "optB88-vdW single point on a slab in our DFT code, with a search for lower electronic states, 2 runs (48 to 54 atoms): 37 to 50 s each on 16 vCPUs (AMD EPYC).", "RPBE single point on a slab in our DFT code, with a search for lower electronic states, 2 runs (48 to 54 atoms): 24 to 80 s each on 16 vCPUs (AMD EPYC, Intel Xeon).", "searches for saddles and their ends with a learned potential, and not DFT (54 atoms): 28 s on one shared H100.", "rev-vdW-DF2 force constants of an adsorbate by finite differences in our DFT code (54 atoms): 352 s on 16 vCPUs (AMD EPYC)."]}